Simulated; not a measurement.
{"material": "amorphous SiO₂/largely crystalline HfO₂ with an oxide layer of 50% B and 50% Sr", "family": "dipole layers between amorphous silica and largely crystalline hafnia", "design": {"dopant": "B", "codopant": "Sr", "share": 50}, "added_cations_1e14_per_cm2": {"B": 3.63, "Sr": 3.63}, "method": "Learned potentials made this structure. NEP89 quenched the two films, and PET-MAD relaxed them, and then, with every mass set to 25 u, melted the middle of the stack at 5000 K, held it at 3200 K for 4.5 ps, cooled it to 1400 K in 9 ps and then to 100 K, and relaxed it. r²SCAN at 500 eV (PAW, Γ point, dipole correction) then relaxed it for up to 12 steps, towards 0.12 eV/Å. Atoms tagged 0 stayed where the potentials put them, and those tagged 2 moved as one body. The undoped stacks' and crystalline oxides' values were calculated beforehand in the DFT code, with the same PAW files. A threshold shift is the vacuum step of a blank, which is the same stack with a layer of HfO₂, less this stack's.", "check_against_measurements": "This method missed its check: for six elements, differences between mean shifts were 0.32 V off, where 0.25 was allowed and predicting no change gives 0.44. That supports a large change's direction, and not its size. The other quantities are unchecked. No measured shift was compared for B. Measured with Sr alone, in other stacks: the most negative of five caps of unknown dose (Kirsch et al., Applied Physics Letters, 2008), whose shifts were 0.25 to 0.6 V in size (Sivasubramani et al., VLSI Symposium 2007).", "limits": "There is no silicon channel, gate metal or fixed charge, and the layer was put at the interface by hand. The potentials have no explicit long-range electrostatics. PET-MAD's energies favour large dipoles more than r²SCAN's do, so it probably exaggerates differences between layers. The slab's free faces can set its gap. The melt's height is fixed by an assumed volume for each oxide, which the added thickness mostly repeats.", "note": "This is one small glass. Its step scatters from glass to glass by 0.6 to 1.2 V, depending on the layer, so only the mean of many is a prediction. A state's shares are as the DFT code divides it among the atoms, and another division would give other shares.", "zero_of_the_shifts": "The blank only adds HfO₂ to HfO₂, which should shift nothing, yet its vacuum step lies 0.26 ± 0.05 V from that of the stack with no layer, for an unknown cause. So the zero of these shifts is unsure by about that much, and those from the blank were mostly more negative than the measured ones.", "threshold_shift_of_all_cells_V": {"mean": -0.779, "standard_error": 0.09, "cells": 127, "mean_from_the_stack_with_no_layer": -0.516}, "r2SCAN": {"vacuum_step_hafnia_less_silica_eV": 0.864, "slab_gap_eV": 3.197, "highest_filled_state_shares": {"O": 0.95, "Si": 0.0, "Hf": 0.04, "B": 0.01, "Sr": 0.01}, "lowest_empty_state_shares": {"O": 0.64, "Si": 0.32, "Hf": 0.0, "B": 0.0, "Sr": 0.04}, "threshold_shift_V": -2.486, "largest_force_left_eV_per_angstrom": 0.11, "dopants": {"B": {"effective_coordination_number": 2.96, "oxygen_bond_angstrom": 1.374, "share_of_its_oxygens_on_Si": 0.25, "share_of_its_oxygens_on_Hf": 0.67}, "Sr": {"effective_coordination_number": 4.94, "oxygen_bond_angstrom": 2.501, "share_of_its_oxygens_on_Si": 0.45, "share_of_its_oxygens_on_Hf": 0.59}}, "Si_O_Si_bridges": 45, "oxygens_on_one_Si": 7, "O_O_bonds": 0}, "structure_from_the_learned_potentials": {"cell_angstrom": [10.5, 10.5, 29.0], "elements": "O Si O Si O O O Si Si Si Si O O O O O O O Si O O O O O O O O Si Si O O O Si Si Si Si O O O O O Si O Si Si O O Si O O O Si Si Si O O Si O O O O O O O O O O Si Si O O Si O O O O Hf O Hf O Hf O O O O O O O Hf O O O O Hf O Hf Hf Hf Hf Hf O O O O O O O O Hf Hf O O O O O O O O Hf Hf O O Hf O Hf O O Hf O Hf O Hf O O Hf O Hf O Hf Hf O Hf O O O B Sr O B O O Sr Sr O B Sr O O B O O O", "tags": "111000110111011110001100110111010010110011110001111000000001000001000001122112111111121221121221221122221211112111222112122222222112112122121122111111111111111111", "positions_angstrom": [[8.543, 6.081, 12.099], [3.929, 0.824, 12.382], [6.081, 2.572, 10.0], [8.991, 2.382, 6.482], [5.299, 9.043, 7.382], [9.316, 6.219, 5.396], [2.799, 0.662, 13.492], [8.357, 0.575, 11.699], [4.609, 7.704, 7.964], [2.495, 4.812, 11.692], [5.425, 3.151, 11.439], [1.673, 10.131, 10.551], [9.418, 9.768, 7.744], [8.225, 1.124, 13.192], [7.292, 5.168, 9.941], [3.146, 6.349, 11.515], [4.35, 5.346, 9.444], [3.86, 3.095, 8.27], [1.38, 1.75, 6.841], [6.755, 5.609, 5.389], [2.202, 4.107, 13.177], [4.577, 7.801, 9.598], [10.026, 8.776, 5.395], [5.055, 3.831, 6.13], [6.666, 4.045, 12.165], [8.413, 1.538, 10.323], [8.08, 2.36, 7.836], [4.478, 6.501, 10.589], [10.094, 6.355, 11.482], [0.14, 7.849, 11.984], [10.437, 7.407, 7.594], [5.185, 1.934, 12.525], [5.292, 5.45, 6.062], [2.692, 6.386, 6.413], [2.608, 0.672, 9.662], [8.342, 5.941, 9.022], [5.827, 6.495, 11.542], [9.755, 5.833, 9.882], [0.071, 2.704, 6.755], [8.96, 0.892, 5.778], [2.125, 4.201, 10.064], [0.693, 3.441, 13.55], [0.785, 5.348, 11.751], [0.388, 9.252, 11.126], [9.948, 10.167, 6.246], [8.339, 5.241, 7.581], [8.464, 3.611, 5.563], [7.239, 1.715, 9.168], [9.756, 10.259, 11.614], [0.059, 2.722, 12.295], [4.11, 4.038, 11.552], [4.161, 2.634, 6.748], [5.199, 0.071, 7.896], [8.218, 5.172, 5.962], [0.951, 0.298, 6.243], [2.693, 2.35, 6.076], [10.4, 7.28, 5.963], [2.547, 5.174, 7.506], [3.906, 0.121, 8.875], [0.096, 8.556, 9.74], [8.208, 7.57, 8.863], [5.4, 6.366, 7.429], [3.919, 6.022, 5.379], [6.625, 0.3, 8.604], [1.715, 1.569, 8.405], [3.292, 1.415, 10.944], [4.995, 1.237, 6.77], [9.597, 8.398, 8.594], [3.162, 4.442, 8.834], [3.12, 7.67, 7.307], [1.366, 6.71, 5.562], [7.111, 5.5, 11.538], [2.918, 4.374, 18.854], [1.888, 9.716, 23.616], [1.889, 6.219, 23.621], [10.211, 4.613, 14.284], [1.09, 4.473, 19.495], [1.886, 2.716, 23.617], [8.6, 10.051, 14.687], [4.298, 7.09, 17.491], [7.162, 0.104, 18.066], [0.642, 8.022, 17.916], [8.464, 1.872, 18.442], [5.461, 6.229, 19.893], [8.737, 9.813, 18.943], [4.293, 4.469, 21.607], [8.378, 6.976, 18.531], [9.543, 4.474, 21.606], [3.039, 7.967, 23.192], [0.027, 10.306, 14.579], [5.84, 9.947, 19.841], [9.546, 7.966, 21.608], [4.633, 4.804, 16.914], [3.035, 0.967, 23.19], [6.814, 0.969, 21.804], [5.129, 8.085, 19.1], [0.453, 9.717, 22.087], [5.704, 6.218, 22.092], [9.846, 7.967, 19.377], [7.719, 7.046, 16.696], [9.54, 0.973, 21.604], [1.568, 4.469, 21.802], [9.579, 9.721, 23.555], [9.577, 2.721, 23.557], [6.901, 4.396, 18.18], [9.581, 6.218, 23.563], [7.013, 10.18, 11.422], [0.422, 6.268, 20.007], [8.619, 3.702, 17.633], [5.001, 4.45, 19.033], [6.818, 4.47, 21.801], [5.211, 2.648, 19.879], [2.295, 0.95, 19.07], [8.803, 5.459, 16.058], [4.289, 0.968, 21.607], [7.14, 6.218, 23.62], [4.33, 9.719, 23.565], [1.064, 2.578, 14.877], [10.235, 0.917, 19.162], [8.285, 0.969, 23.189], [6.424, 8.715, 17.573], [4.33, 6.216, 23.56], [8.289, 7.968, 23.191], [1.573, 7.968, 21.801], [3.036, 4.466, 23.191], [7.137, 2.72, 23.618], [6.82, 7.967, 21.803], [5.7, 2.72, 22.091], [7.139, 9.717, 23.618], [4.139, 0.841, 19.523], [0.071, 4.235, 17.829], [5.701, 9.717, 22.092], [7.703, 0.467, 16.164], [0.52, 9.694, 19.948], [0.45, 2.719, 22.088], [3.196, 1.857, 16.416], [8.287, 4.469, 23.19], [1.564, 0.968, 21.8], [1.836, 9.577, 17.996], [0.452, 6.219, 22.091], [5.114, 1.0, 17.682], [1.67, 0.675, 15.206], [4.295, 7.974, 21.61], [4.327, 2.718, 23.559], [4.813, 9.922, 12.358], [4.939, 6.124, 16.736], [4.88, 8.945, 15.341], [0.484, 0.534, 17.35], [6.211, 9.798, 12.495], [8.542, 8.294, 15.528], [6.764, 9.373, 13.648], [2.316, 4.078, 16.366], [10.378, 3.268, 10.116], [3.533, 9.231, 19.064], [9.261, 4.454, 15.242], [6.656, 2.388, 14.56], [5.053, 0.846, 15.331], [2.64, 9.641, 16.177], [4.414, 1.25, 16.441], [8.702, 3.235, 15.64], [0.366, 2.683, 20.002], [5.911, 6.548, 15.853]]}, "structure_after_r2SCAN": {"cell_angstrom": [10.5, 10.5, 29.0], "elements": "O Si O Si O O O Si Si Si Si O O O O O O O Si O O O O O O O O Si Si O O O Si Si Si Si O O O O O Si O Si Si O O Si O O O Si Si Si O O Si O O O O O O O O O O Si Si O O Si O O O O Hf O Hf O Hf O O O O O O O Hf O O O O Hf O Hf Hf Hf Hf Hf O O O O O O O O Hf Hf O O O O O O O O Hf Hf O O Hf O Hf O O Hf O Hf O Hf O O Hf O Hf O Hf Hf O Hf O O O B Sr O B O O Sr Sr O B Sr O O B O O O", "tags": "111000110111011110001100110111010010110011110001111000000001000001000001122112111111121221121221221122221211112111222112122222222112112122121122111111111111111111", "positions_angstrom": [[8.576, 6.089, 12.064], [4.059, 0.772, 12.304], [6.127, 2.59, 9.963], [8.991, 2.382, 6.482], [5.299, 9.043, 7.382], [9.316, 6.219, 5.396], [2.902, 0.567, 13.341], [8.416, 0.587, 11.58], [4.609, 7.704, 7.964], [2.528, 4.78, 11.652], [5.477, 3.147, 11.413], [1.715, 10.128, 10.55], [9.418, 9.768, 7.744], [8.294, 1.131, 13.062], [7.278, 5.195, 9.932], [3.163, 6.329, 11.51], [4.347, 5.361, 9.416], [3.86, 3.095, 8.27], [1.38, 1.75, 6.841], [6.755, 5.609, 5.389], [2.27, 4.03, 13.1], [4.589, 7.795, 9.596], [10.026, 8.776, 5.395], [5.055, 3.831, 6.13], [6.714, 4.043, 12.138], [8.494, 1.569, 10.235], [8.08, 2.36, 7.836], [4.493, 6.49, 10.586], [10.134, 6.321, 11.461], [0.216, 7.804, 11.933], [10.437, 7.407, 7.594], [5.277, 1.913, 12.465], [5.292, 5.45, 6.062], [2.692, 6.386, 6.413], [2.629, 0.686, 9.678], [8.342, 5.941, 9.022], [5.838, 6.494, 11.541], [9.764, 5.82, 9.854], [0.071, 2.704, 6.755], [8.96, 0.892, 5.778], [2.146, 4.171, 10.047], [0.825, 3.186, 13.36], [0.818, 5.295, 11.685], [0.443, 9.222, 11.098], [9.948, 10.167, 6.246], [8.339, 5.241, 7.581], [8.464, 3.611, 5.563], [7.256, 1.71, 9.153], [9.732, 10.159, 11.521], [0.374, 2.448, 12.034], [4.172, 4.046, 11.497], [4.161, 2.634, 6.748], [5.199, 0.071, 7.896], [8.218, 5.172, 5.962], [0.951, 0.298, 6.243], [2.693, 2.35, 6.076], [10.4, 7.28, 5.963], [2.547, 5.174, 7.506], [3.906, 0.121, 8.875], [0.155, 8.552, 9.689], [8.208, 7.57, 8.863], [5.4, 6.366, 7.429], [3.919, 6.022, 5.379], [6.625, 0.3, 8.604], [1.715, 1.569, 8.405], [3.385, 1.428, 10.9], [4.995, 1.237, 6.77], [9.597, 8.398, 8.594], [3.162, 4.442, 8.834], [3.12, 7.67, 7.307], [1.366, 6.71, 5.562], [7.134, 5.508, 11.54], [3.31, 4.189, 18.472], [2.427, 9.516, 23.22], [2.428, 6.019, 23.224], [10.194, 4.295, 13.884], [1.491, 4.286, 19.115], [2.425, 2.516, 23.22], [8.794, 9.886, 14.371], [4.749, 6.717, 17.234], [7.546, -0.107, 17.8], [1.038, 7.814, 17.543], [8.826, 1.668, 18.193], [5.946, 6.012, 19.555], [9.143, 9.585, 18.608], [4.832, 4.269, 21.21], [8.798, 6.746, 18.163], [10.082, 4.274, 21.209], [3.578, 7.767, 22.795], [0.22, 10.131, 14.219], [6.281, 9.735, 19.478], [10.085, 7.766, 21.211], [5.054, 4.472, 16.48], [3.574, 0.767, 22.792], [7.353, 0.769, 21.407], [5.54, 7.843, 18.798], [0.992, 9.517, 21.69], [6.243, 6.018, 21.694], [10.257, 7.739, 19.008], [8.038, 6.878, 16.363], [10.078, 0.773, 21.208], [2.107, 4.269, 21.406], [10.118, 9.521, 23.158], [10.116, 2.521, 23.16], [7.25, 4.204, 17.886], [10.12, 6.018, 23.166], [7.065, 10.246, 11.216], [0.906, 6.095, 19.621], [8.982, 3.53, 17.421], [5.366, 4.254, 18.715], [7.357, 4.27, 21.404], [5.642, 2.435, 19.472], [2.727, 0.746, 18.708], [9.042, 5.228, 15.76], [4.828, 0.768, 21.21], [7.679, 6.018, 23.223], [4.869, 9.519, 23.168], [1.189, 2.393, 14.716], [10.592, 0.719, 18.878], [8.824, 0.769, 22.792], [6.797, 8.481, 17.246], [4.869, 6.016, 23.163], [8.828, 7.768, 22.794], [2.112, 7.768, 21.404], [3.574, 4.266, 22.794], [7.676, 2.52, 23.221], [7.359, 7.767, 21.406], [6.239, 2.52, 21.694], [7.678, 9.517, 23.221], [4.556, 0.63, 19.154], [0.438, 4.106, 17.476], [6.24, 9.517, 21.695], [7.99, 0.267, 15.895], [0.961, 9.485, 19.562], [0.989, 2.519, 21.691], [3.505, 1.644, 16.075], [8.826, 4.269, 22.794], [2.103, 0.768, 21.403], [2.224, 9.365, 17.711], [0.991, 6.019, 21.694], [5.452, 0.763, 17.29], [1.794, 0.472, 15.059], [4.834, 7.774, 21.213], [4.866, 2.518, 23.162], [4.93, 9.869, 12.194], [5.344, 5.804, 16.373], [5.128, 8.675, 15.057], [0.846, 0.337, 17.028], [6.323, 9.74, 12.276], [8.826, 8.093, 15.134], [6.954, 9.203, 13.334], [2.686, 3.864, 16.011], [10.4, 3.26, 10.008], [3.966, 9.006, 18.674], [9.406, 4.181, 14.976], [6.772, 2.342, 14.544], [5.302, 0.556, 14.959], [2.914, 9.43, 15.846], [4.692, 0.984, 16.079], [8.926, 2.974, 15.474], [0.815, 2.476, 19.606], [6.261, 6.303, 15.467]]}, "run_times": ["melt and quench of 2 cells with the learned potential PET-MAD, 64 runs (162 atoms): 2,868 to 6,389 s each on 4 vCPUs (AMD EPYC).", "r²SCAN relaxation, 128 runs (162 atoms): 114 to 1,656 s each on 16 vCPUs (AMD EPYC, Intel Xeon).", "HSE06 single point, 4 runs (162 atoms): 556 to 766 s each on 16 vCPUs (AMD EPYC, Intel Xeon)."]}